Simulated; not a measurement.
{"formula": "Cs4Sc6CCl13", "space_group": "I4_1/amd", "property": "Bader charges", "method": {"name": "r²SCAN+rVV10, with Bader's analysis of the density", "program": "our DFT code", "known_error": "In our tests on over 100 crystals, our DFT code's and VASP's mean charges of an element differed by 0.01 e in the median, and by about 0.3 e at most, in perchlorates, where our DFT code's match a calculation with all the electrons."}, "notes": ["A Bader charge is not an oxidation state: in a salt it's usually smaller, and in an alloy it also counts how the atoms share the space.", "Our own script averages the atoms' charges, and gives any maximum of the density on a bond between two like atoms of a non-metal or metalloid to those atoms.", "Electrons between the atoms, as in an electride, count as an atom's unless the density has a maximum there.", "The remaining notes are on the crystal's structure and ground state.", "Without a U, r²SCAN+rVV10 can turn an insulating oxide or halide with moments into a metal.", "r²SCAN+rVV10 can give a metal moments that are too large, or that the real one lacks, and can choose the wrong order."], "caution": "The crystal's structure or ground state is in some doubt; see the notes after the results.", "values": {"mean_charges_e": {"Cs": 0.86, "Sc": 1.62, "C": -2.57, "Cl": -0.82}, "mean_basin_volumes_Å3": {"Cs": 34.3, "Sc": 11.0, "C": 18.8, "Cl": 28.4}}, "structure": {"origin_choice": 2, "cell": {"a": 15.16, "c": 10.301}, "sites": [["Cs", "16g", 0.3422, 0.5922, 0.875], ["Sc", "8e", 0, 0.25, 0.0923], ["Sc", "16h", 0, 0.1024, 0.8764], ["C", "4a", 0, 0.75, 0.125], ["Cl", "4b", 0, 0.25, 0.375], ["Cl", "16g", 0.1682, 0.4182, 0.875], ["Cl", "16h", 0, 0.0811, 0.6258], ["Cl", "16h", 0, 0.0817, 0.1259]], "relaxed_in": "r²SCAN+rVV10", "starting_structure": "a calculated one from the Materials Project"}, "ground_state": {"method": "r²SCAN+rVV10", "program": "our DFT code", "energy_above_hull_meV_per_atom": 0, "magnetic_order": "ferromagnetic", "kind_of_order_is_decided_in_this_method": false}, "notes_on_the_results": {"notes": ["The remaining notes are on the crystal's structure and ground state.", "The magnetic order is undecided, since the lowest states are too close to rank with confidence.", "The ground state's Fermi level lies about 0.2 eV below a gap of about 0.3 eV, with 2 holes between them for every 48 atoms."]}, "run_times": {"this_property": ["Our DFT code, r²SCAN+rVV10 single point with Bader charges (48 atoms, 6×6×6 k-mesh, spin-polarised): 5.2 min on 16 vCPUs (AMD EPYC)."]}}